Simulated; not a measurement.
{"formula": "BiScNpO6", "space_group": "P-31c", "property": "refractive index and optical absorption", "method": {"name": "r²SCAN by independent particles, moved to HSE06's gap, without excitons, local fields, phonons or spin–orbit coupling", "program": "dft", "known_error": "We have no test on magnets, and in our tests on 54 other crystals with direct gaps over 1.2 eV, it missed the refractive index measured below the gap by 3% on average."}, "notes": ["In a magnet one shift for all transitions is crude, and those within an ion's own shell, which colour many such crystals, are missing. With Bi and Np, spin–orbit coupling could lower the edge by anything from almost nothing to about 1.2 eV, and no value from this spectrum is corrected for that. If p, d or f levels of Bi and Np form a band edge, spin–orbit coupling mixes them, which can brighten a weak or forbidden transition, though not one that parity forbids, and can shrink the spread between polarisations. r²SCAN misplaces the f levels of Np, so the transitions from or to them are unreliable.", "Spin–orbit coupling, which is left out, splits a partly filled f shell, and may change the gap and this spectrum markedly.", "The onsets share the error of HSE06's gap. We have no test on such magnets, and in our tests on four magnetic dioxides of actinides HSE06 missed the measured gap by 0.3 eV on average.", "The remaining notes are on the crystal's structure and ground state.", "A partly filled 5f shell has several states in r²SCAN, and a calculation can end in one that is up to 0.1 eV per atom above the lowest, with another gap and another ranking of the magnetic orders.", "The ground state's moments on neptunium are the spins alone, without the orbital moments that spin–orbit coupling brings. The real moments on neptunium, and their order, may be quite different, or they may vanish.", "r²SCAN puts the filled 5f levels of neptunium too high and the empty ones too low, so the real gap may be much wider than r²SCAN's, as it was by 1.5 to 2 eV in our tests of three dioxides.", "With spin–orbit coupling a gap in r²SCAN is usually too narrow, so it needn't be nearer the real one than the gap without.", "r²SCAN can choose the wrong magnetic order, or give one to a crystal that really has none."], "caution": "The crystal's structure or ground state is in some doubt; see the notes after the results.", "structure": {"cell": {"a": 5.547, "c": 9.688}, "sites": [["Bi", "2b", 0, 0, 0], ["Sc", "2c", "1/3", "2/3", 0.25], ["Np", "2d", "2/3", "1/3", 0.25], ["O", "12i", 0.0067, 0.3601, 0.6383]], "relaxed_in": "r²SCAN", "starting_structure": "a calculated one from the Alexandria database"}, "values": {"refractive_index_at_long_wavelengths": 2.3, "electronic_permittivity": 5.3, "refractive_index_at_589_nm": 2.42, "refractive_index_at_589_nm_by_polarisation": {"across c": 2.45, "along c": 2.35}, "birefringence_at_long_wavelengths": 0.112, "birefringence_at_589_nm": 0.104, "abbe_number": 13, "onset_of_direct_absorption_at_1_per_μm_eV": 2.95, "onset_above_band_gap_eV": 0.12, "onset_of_direct_absorption_at_10_per_μm_eV": 3.54, "direct_absorption_at_589_nm_per_μm": 0, "efficiency_of_an_ideal_solar_cell_0.5_μm_thick_by_direct_absorption_percent": 4.9}, "ground_state": {"method": "r²SCAN", "program": "dft", "energy_above_hull_meV_per_atom": 51, "magnetic_order": "ferromagnetic", "kind_of_order_is_decided_in_this_method": false}, "notes_on_the_results": {"notes": ["Every transition is moved up by 1.02 eV, which makes the least direct gap 2.86 eV, as in HSE06. The band gap in HSE06 is 2.83 eV, and without a phonon or the flip of a spin nothing is absorbed between the two.", "The transition across r²SCAN's least direct gap, at Γ, is weak: its Kane energy 2|p|²/m is 0.31 eV, as a mean over polarisations (0.00 across c and 0.93 along c). The first transition at that point whose mean Kane energy is 1 eV or more lies 2.16 eV higher.", "Some polarisation reaches 1 per μm at 2.87 eV, and at 3.15 eV all of them do, a spread of 0.28 eV. By axis, it is first reached at 3.15 eV across c and 2.87 eV along c.", "Up to 10 eV, the mean ε₂, smoothed by 0.1 eV, has peaks of 3.9 at 3.7 eV, 4.0 at 4.7 eV, 6.9 at 6.4 eV and 8.1 at 7.1 eV.", "Sunlight (AM1.5G) offers 2.9 mA/cm² above the band gap of 2.83 eV, of which a film 500 nm thick on a mirror, with no reflection at its front, absorbs 2.1. With only the radiative loss of a perfect absorber with that gap, a film's efficiency would be 4.9%.", "The remaining notes are on the crystal's structure and ground state.", "The magnetic order is undecided, since the lowest states are too close to rank with confidence.", "The gap depends on the order: in r²SCAN and on the same k-points, another state, with opposed spins and no net moment, has a gap that is 0.08 eV wider."]}, "run_times": {"this_property": ["HSE06 single point with band energies, 2 runs (18 atoms, 48 k-points, bands at 2 k-points, spin-polarised): 2.0 to 3.3 min each on 16 vCPUs (Intel Xeon).", "PBEsol+U single point, 2 runs (18 atoms, 12 k-points, spin-polarised): 19 to 20 s each on 4 vCPUs (Intel Xeon).", "PBEsol+U search for the lowest filling of the orbitals (18 atoms, 12 k-points, spin-polarised, light settings): 2.6 min on 4 vCPUs (Intel Xeon).", "r²SCAN single point with independent-particle optics, 2 runs (18 atoms, 196 k-points, spin-polarised): 45 s (1 k-point for the optics, 61 empty bands) and 15 min (90 empty bands, k·p interpolation between the k-points) on 16 vCPUs (Intel Xeon).", "Together these used 5.9 vCPU-hours."]}}